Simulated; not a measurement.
{"formula": "SrTiO3", "space_group": "Pm-3m", "property": "a dopant's or impurity's charge states, levels and formation energy", "of": {"defect": "As on Sr's site"}, "series": ["Guests on Sr's site in SrTiO3 (Pm-3m)", "As on Sr's site in different crystals"], "results": {"r²SCAN": {"method": {"name": "r²SCAN supercell at one k-point, searched from several starting structures in PBEsol, corrected for its size, and set against HSE06's band edges, with the energies of the states that are stable or nearly so from a larger supercell of 130 atoms", "program": "VASP 6.6.1 for the supercells and the alignment of the band edges, and our DFT code for the host's permittivities, gap in HSE06 and competing phases, with our own scripts for the search, the relaxations and the size correction", "known_error": "As it's run here, against 16 measured levels of s and p elements on a site (12 in Si or Ge), this method was 0.09 eV off on average, or 7% of the gap (34% at worst), where guessing mid-gap is 31% off. That passed our mark. It gave no value for 2 more. The tests of the method as it's run here weren't blind: the calculation, and our rules for which values count, were refined after results on those cases had been seen, though nothing was fitted to them. Formation energies were checked only for 8 interstitial 3d metals in Si, and were 0.43 eV (16%) from measured ones on average, and mostly too low.", "formation_energies": "They are VASP's, all lowered by 0.06 eV, which is our DFT code's difference from it on single points at a charge of +1, each with its own elements. That is because VASP's PAW files here are lighter."}, "values": {"host_band_gap_in_HSE06_eV": 3.33, "stable_charges": [1, 0], "further_charges_may_be_stable": true, "transition_levels": [{"charges": "+1/0", "rests_on": "a hydrogen-like model with r²SCAN's band mass", "above_valence_band_eV": 3.33, "below_conduction_band_eV": 0.0, "kind": "shallow donor"}], "formation_energy_with_fermi_level_at_valence_band_top_eV": {"+1": -1.79, "0": 1.54}, "formation_energy_with_fermi_level_in_mid_gap_eV": -0.12, "growth_for_these_energies": {"favours_the_defect": "most", "chemical_potentials_from_elements_at_0_K_eV": {"As": 0.0, "Sr": -5.09}, "in_equilibrium_with": ["elemental As", "solid Sr₃(AsO₄)₂ from the Materials Project", "solid TiO₂ from the Materials Project"]}}, "bader_charges": {"method": "Bader's partition of r²SCAN's density in our DFT code, on VASP's structures and spins, in units of e. They are usually much smaller than formal charges.", "by_the_cell's_charge": {"+1": {"guest": 1.81, "atom_that_it_replaces": 1.63, "nearest_neighbours": [{"element": "O", "count": 3, "mean_charge": -1.32, "in_the_perfect_crystal": -1.32}]}}}, "second_code": {"method": "Our DFT code repeated the stable states in r²SCAN as single points on VASP's structures and spins, with its own PAW files and its own energies of the elements. It then searched each for a lower electronic state, with the spin free and the atoms held. The structures, the band edges, any change in a larger supercell and any hydrogen-like estimate are taken from the first calculation, so those aren't checked.", "formation_energy_from_the_elements_in_mid_gap": {"VASP_eV": 5.03, "dft_eV": 4.97, "difference_as_percent": -1.2}, "search_by_charge": {"+1": "It found no state more than 0.05 eV lower."}}}, "HSE06": {"method": {"name": "HSE06 supercell at one k-point, with the atoms relaxed from where r²SCAN left them after a search in PBEsol, and corrected for its size, with r²SCAN's changes of energy in a larger supercell of 130 atoms", "program": "Our DFT code, after the semilocal runs in VASP 6.6.1, with our own scripts for the search, the relaxations and the size correction", "known_error": "As it's run here, against 18 measured levels of s and p elements on a site (13 in Si or Ge), this method was 0.08 eV off on average, or 9% of the gap (36% at worst), and mostly too high, where guessing mid-gap is 32% off. That passed our mark. The tests of the method as it's run here weren't blind: the calculation, and our rules for which values count, were refined after results on those cases had been seen, though nothing was fitted to them."}, "values": {"host_band_gap_eV": 3.33, "stable_charges": [1, 0], "further_charges_may_be_stable": true, "transition_levels": [{"charges": "+1/0", "rests_on": "a hydrogen-like model with r²SCAN's band mass", "above_valence_band_eV": 3.33, "below_conduction_band_eV": 0.0, "kind": "shallow donor"}]}}, "DD-RSH-CAM": {"method": {"name": "DD-RSH-CAM supercell at one k-point, with the atoms relaxed from where r²SCAN left them after a search in PBEsol, and corrected for its size, with r²SCAN's changes of energy in a larger supercell of 130 atoms", "program": "Our DFT code, after the semilocal runs in VASP 6.6.1, with our own scripts for the search, the relaxations and the size correction", "known_error": "As it's run here, against 16 measured levels of s and p elements on a site (13 in Si or Ge), this method was 0.10 eV off on average, or 10% of the gap (42% at worst), and mostly too high, where guessing mid-gap is 31% off. That passed our mark. It gave no value for 2 more. The tests of the method as it's run here weren't blind: the calculation, and our rules for which values count, were refined after results on those cases had been seen, though nothing was fitted to them."}, "values": {"host_band_gap_eV": 4.27, "stable_charges": [1, 0], "further_charges_may_be_stable": true, "transition_levels": [{"charges": "+1/0", "rests_on": "a hydrogen-like model with r²SCAN's band mass", "above_valence_band_eV": 4.27, "below_conduction_band_eV": 0.0, "kind": "shallow donor"}]}}}, "agreement": "The functionals r²SCAN, HSE06 and DD-RSH-CAM agree that this defect can turn positive (a donor level), and that it is stable at a charge of +1 and 0. A level counts here however deep it is, and needn't dope the crystal. Further charges may be stable in each. The one level that can be compared is (+1/0): r²SCAN, HSE06 and DD-RSH-CAM make it shallow by the same hydrogen-like model, and differ by under 1% of the gap. These results aren't independent: the hybrids start from r²SCAN's structures and spins, or from each other's, and try no other charge, and r²SCAN takes HSE06's band edges.", "formation_energy_from_the_elements_in_mid_gap": {"about": "The guest comes from its element at 0 K, and any atom that it replaces returns to its own, so no compound limits their chemical potentials. The Fermi level is in the middle of HSE06's gap, and each method has its own lowest charge there. The elements have r²SCAN's structures and magnetic orders in each method, but for weak moments and moves worth under 0.05 eV, and any change that r²SCAN found in a larger supercell is added in each. Unless it's noted otherwise, the r²SCAN and rev-vdW-DF2 values are VASP's, shifted by our DFT code's difference from it on single points in r²SCAN. The HSE06 value comes from the same code and supercells as its levels, with no dispersion forces. The rev-vdW-DF2 value comes from single points in VASP on r²SCAN's structures and spins, at each charge within 0.5 eV of the lowest in r²SCAN. HSE06's and rev-vdW-DF2's formation energies haven't been checked against measurements.", "r²SCAN": {"program": "VASP, shifted towards our DFT code", "charge": 1, "energy_eV": 4.97}, "HSE06": {"program": "our DFT code", "charge": 1, "energy_eV": 4.52, "by_charge_with_fermi_level_at_valence_band_top_eV": {"+1": 2.85}}, "rev-vdW-DF2": {"program": "VASP, shifted towards our DFT code", "charge": 1, "energy_eV": 4.73}, "agreement": {"on_the_sign": "they agree", "spread_eV": 0.45, "spread_as_percent_of_the_mean_size": 9}}, "explaining_quantities": {"about": "These are for the first supercell, and the charges that came out stable, except those whose energy is only an estimate. Each functional relaxes from the last one's structure, and stops once it's predicted to gain under 8 meV more (16 in r²SCAN, after its first step), so distances may be a few hundredths of an Å off its own minimum, or still the last one's. One k-point can split bonds that should be equal, by as much as 6% for a soft centre in a narrow gap, and so a splitting of that size doesn't show a real distortion. A guest's move off its site may be false too. Orbitals are Kohn–Sham ones at the supercell's one k-point, which misses the band edges, and count from that functional's own valence-band top with no correction for the cell's charge, so they aren't transition levels. The nearest atoms needn't all be bonded.", "host_band_edges_on_r²SCAN's_structure_with_the_mean_potentials_aligned": {"r²SCAN": {"valence_band_top_eV": 0.0, "conduction_band_bottom_eV": 2.24}, "HSE06": {"valence_band_top_eV": -0.7, "conduction_band_bottom_eV": 2.63}}, "r²SCAN": {"moments_and_shares": "within VASP's atomic spheres", "nearest_atoms_of_the_replaced_atom_Å": {"O": [2.76, 2.76, 2.76, 2.76, 2.76, 2.76, 2.76, 2.76, 2.76, 2.76, 2.76, 2.76]}, "by_charge": {"+1": {"nearest_atoms_Å": {"O": [1.84, 1.84, 1.85, 2.72, 2.75, 2.91, 3.1, 3.17, 3.21], "Ti": [2.92, 2.93, 3.31]}, "guest_off_its_site_Å": 0.85, "largest_move_of_a_host_atom_Å": 0.52, "the_cell's_moment_μB": 0, "highest_filled_orbital": {"eV": -0.32, "percent_on_the_guest": 1}, "lowest_empty_orbital": {"eV": 2.65, "percent_on_the_guest": 0}}}}, "HSE06": {"moments_and_shares": "Hirshfeld's and Voronoi's, in our DFT code", "nearest_atoms_of_the_replaced_atom_Å": {"O": [2.76, 2.76, 2.76, 2.76, 2.76, 2.76, 2.76, 2.76, 2.76, 2.76, 2.76, 2.76]}, "by_charge": {"+1": {"nearest_atoms_Å": {"O": [1.83, 1.83, 1.84, 2.77, 2.78, 2.86, 3.16, 3.16, 3.19], "Ti": [2.95, 2.95, 3.3]}, "guest_off_its_site_Å": 0.85, "largest_move_of_a_host_atom_Å": 0.51, "the_cell's_moment_μB": 0, "highest_filled_orbital": {"eV": -0.34, "percent_on_the_guest": 10}, "lowest_empty_orbital": {"eV": 3.86, "percent_on_the_guest": 0}}}}, "DD-RSH-CAM": {"moments_and_shares": "Hirshfeld's and Voronoi's, in our DFT code", "nearest_atoms_of_the_replaced_atom_Å": {"O": [2.76, 2.76, 2.76, 2.76, 2.76, 2.76, 2.76, 2.76, 2.76, 2.76, 2.76, 2.76]}, "by_charge": {"+1": {"nearest_atoms_Å": {"O": [1.81, 1.82, 1.82, 2.78, 2.78, 2.84, 3.19, 3.2, 3.21], "Ti": [2.94, 2.94], "Sr": [3.29]}, "guest_off_its_site_Å": 0.89, "largest_move_of_a_host_atom_Å": 0.52, "the_cell's_moment_μB": 0, "highest_filled_orbital": {"eV": -0.16, "percent_on_the_guest": 32}, "lowest_empty_orbital": {"eV": 4.8, "percent_on_the_guest": 0}}}}}, "structure": {"host": {"relaxed_in": "r²SCAN", "relaxed_by": "our DFT code", "cell": {"a": 3.907}, "sites": [["Sr", "1a", 0, 0, 0], ["Ti", "1b", 0.5, 0.5, 0.5], ["O", "3c", 0, 0.5, 0.5]], "starting_structure": "a measured one from the Crystallography Open Database"}, "defect_in_r²SCAN": {"supercell_vectors_Å": [[3.907, 7.813, 3.907], [3.907, 3.907, -7.813], [-3.907, 7.813, -3.907]], "the_16_nearest_atoms_from_the_guest_by_charge_Å": {"+1": [["O", -0.86, 1.62, 0.01], ["O", -1.08, -0.38, -1.45], ["O", -1.06, -0.39, 1.46], ["O", 0.79, 1.57, -2.08], ["O", 0.78, 1.6, 2.1], ["O", -1.22, -2.64, 0.01], ["Ti", -1.23, 1.66, -2.06], ["Ti", -1.24, 1.66, 2.06], ["O", 2.72, 1.49, 0.0], ["O", 0.77, -2.38, -1.95], ["O", 0.78, -2.41, 1.97], ["Ti", -1.21, -2.42, -1.9], ["Sr", -3.29, -0.39, 0.01], ["Ti", -1.21, -2.42, 1.95], ["O", 2.74, -0.38, 2.12], ["O", 2.79, -0.37, -2.14]]}}}, "notes": {"on all the methods": ["The perfect crystal gains by a distortion that a defect or a carrier set off in another calculation, so it is probably unstable at 0 K. These numbers count from the undistorted form, and a state whose cell has taken up that distortion comes out too low.", "Charges from +3 to +1 were calculated, in a supercell of 60 atoms whose images lie 9.6 Å apart. There, at one mean-value k-point, away from Γ, VASP relaxed 22 defect structures with PBEsol, and then, with r²SCAN, the best at each charge that the defect held. A relaxation stops, often at its first step in the second functional, once it is predicted to gain under 4 meV more in the first or 8 meV in the second (16 after its first step), and that gain is counted. One that runs out of steps may have up to 50 meV left. The size correction (after Kumagai and Oba) uses a static permittivity taken as over 200. In our DFT code's perturbation theory with r²SCAN a polar vibration is imaginary, at 91i cm⁻¹, so the crystal has no static permittivity of its own, and that vibration is taken as real and very soft. Of the structures in PBEsol, 12 began from random distortions, at a charge of +1. Where PBEsol left other forms near the best there, the lowest few were relaxed in r²SCAN too. That stage found no clearly lower state that is counted. Since the first supercell's size can decide between close structures, two more of them, at a charge of +1, were relaxed in r²SCAN in a larger one too. No clearly lower state came of that.", "No run was made at a charge of 0, so a deeper state there isn't ruled out. No run was made at a negative charge, since the search stops where PBEsol shows no level of the defect's own for more electrons, so such a state isn't ruled out.", "Only the nearest neighbours are listed, so longer bonds may be left out.", "Every value leaves out spin–orbit coupling, which in r²SCAN narrows the host's gap by 0.02 eV (1%).", "The host was relaxed with its symmetry kept. On a coarser k-mesh that both codes took, VASP's gap with the supercell's PAW files differs from our DFT code's in HSE06 by −0.077 eV (−2.3%), and in DD-RSH-CAM by −0.089 eV (−2.1%). The conduction-band bottom is set by our DFT code's gap, so depths below it from VASP's cells would change by as much against VASP's own.", "DD-RSH-CAM's share of exact exchange comes from the electronic permittivity in r²SCAN, and wasn't made self-consistent. Fitted to the screening in the random-phase approximation on r²SCAN's bands, its inverse range is 1.43 Å⁻¹.", "The search can still miss a lower structure. In 91 settled defects of a random sample, twelve further random starting structures at each charge that they held lowered the least energy at some Fermi level by over 0.1 eV in 11, in r²SCAN's first supercell. The median of those falls was 0.4 eV (17% of the gap), and the largest 1.9 eV. Counting unstable charges too, 27 of 424 states fell by over 0.1 eV. This record's values include no such further random structures.", "To scale any error here, 0.1 eV is 3% of this crystal's gap in HSE06. The tests and other runs of ours that the methods' notes cite mostly used earlier builds of the programs."], "on r²SCAN": ["Aligned by the mean electrostatic potential, HSE06's valence-band top lies 0.70 eV below r²SCAN's, and its conduction-band bottom 0.39 eV above r²SCAN's, whose gap is 2.24 eV with the supercell's settings. Unless it is said below, a deep level stays put while those edges move, so its depth changes by that edge's shift.", "With r²SCAN, VASP also relaxed the states that are stable or nearly so in a larger supercell, of 130 atoms whose images lie 12.4 Å apart, and corrected them likewise. That changed their energies by −0.15 eV at +1. The results include those changes, while the structures are the first cell's. Any other charge takes the change of the nearest one that was repeated. Counting from the valence-band top, the first cell alone gave (+1/0) shallow, under 0.01 eV from the conduction-band bottom by a hydrogen-like model. A still larger cell might move the formation energy by up to as much again, either way.", "The level (+1/0) is shallow: no supercell had that charge, and a hydrogen-like model with a calculated band mass of 0.89 free-electron masses binds it by under 0.01 eV.", "At a charge of +1, it has 6 O at 1.84 to 2.91 Å, where Sr had 12 O at 2.76 Å (of which 6 O are now 3.10 to 3.64 Å away), and lies 0.9 Å off the site.", "O₂ is taken as no richer than at 1000 K and 1 bar, and all else is at 0 K. With the Fermi level less than 1.79 eV above the valence-band top its energy is below zero, so it would form until it had pushed the Fermi level back.", "In such a compound of Ti, HSE06's gap may be too wide as well as too narrow, and the levels' depths err with it. The edges' error also passes into the formation energies of charged states, and of those with a shallow or localised carrier.", "The chemical potentials rest on energies at 0 K in r²SCAN, by our DFT code, of the elements, the host and any competing phases, each relaxed within its symmetry and searched for lower magnetic states in small cells. Those phases were picked from lists of known and predicted crystals by earlier calculations and learned potentials' estimates, so one may have been missed. Unmeasured cells that seem to be only the host with a little of the guest weren't counted.", "The potentials depend on a compound of which our lists have no measured structure. If it isn't really so stable, the defect would usually cost less."], "on HSE06": ["Our DFT code then relaxed the perfect cell and one of the defect's structures in HSE06, on the same lattice. The perfect cell's atoms hardly moved. The valence-band top is the perfect cell's highest level, moved by HSE06's step from its k-point to the true top, and the gap of 3.3 eV is HSE06's by our DFT code.", "At each structure's end our DFT code searched for a lower electronic state, with the net spin free. The atoms were held in that search, so it can miss a state that is lower only once they have moved. For the states that count it found none more than 0.03 eV lower.", "With r²SCAN, VASP also relaxed the states that are stable or nearly so in a larger supercell, of 130 atoms whose images lie 12.4 Å apart, and corrected them likewise. That changed their energies by −0.15 eV at +1. HSE06 wasn't run in that cell, and its energies at those charges are given the same changes. Any other charge takes the change of the nearest one that was repeated.", "As the Fermi level rises through the gap, the defect's charge goes from +1 to 0. (+1/0) is shallow: no supercell had that charge, and a hydrogen-like model with a calculated band mass of 0.89 free-electron masses binds it by under 0.01 eV. No negative state was found to be stable in the gap.", "Counting from the valence-band top, the study from r²SCAN's energies, in the same gap, has (+1/0) shallow, under 0.01 eV from the conduction-band bottom by a hydrogen-like model.", "At a charge of +1, it has 6 O at 1.83 to 2.86 Å, where Sr had 12 O at 2.76 Å (of which 6 O are now 3.16 to 3.65 Å away), and lies 0.9 Å off the site.", "The defect's own relaxation in HSE06 gained 0.10 eV at +1.", "A shallow level's depth isn't the hybrid's own, since the model takes the mass and permittivity that the study in r²SCAN used. In such a compound of Ti, HSE06's gap may be too wide as well as too narrow, and the levels' depths err with it."], "on DD-RSH-CAM": ["Our DFT code then relaxed the perfect cell and one of the defect's structures in DD-RSH-CAM, on the same lattice. The perfect cell's atoms hardly moved. The valence-band top is the perfect cell's highest level, moved by DD-RSH-CAM's step from its k-point to the true top, and the gap of 4.3 eV is DD-RSH-CAM's by our DFT code. DD-RSH-CAM's share of exact exchange falls from 100% at short range to 18% at long range, which is the inverse of the crystal's electronic permittivity, and is half way between at 0.3 Å. Where a band edge is made of d levels whose shell isn't full, DD-RSH-CAM's gap can be far too wide: by 1 to 3 eV in the monoxides from MnO to NiO (Liu et al., 2020, J. Phys.: Condens. Matter 32, 015502). In our tests it is 0.7 eV too wide in TiO₂, whose shell is empty, and in LiCoO₂, whose cobalt has no moment, it is 6.5 eV where HSE06 gives 4.2.", "At each structure's end our DFT code searched for a lower electronic state, with the net spin free. The atoms were held in that search, so it can miss a state that is lower only once they have moved. For the states that count it found none more than 0.03 eV lower.", "With r²SCAN, VASP also relaxed the states that are stable or nearly so in a larger supercell, of 130 atoms whose images lie 12.4 Å apart, and corrected them likewise. That changed their energies by −0.15 eV at +1. DD-RSH-CAM wasn't run in that cell, and its energies at those charges are given the same changes. Any other charge takes the change of the nearest one that was repeated.", "As the Fermi level rises through the gap, the defect's charge goes from +1 to 0. (+1/0) is shallow: no supercell had that charge, and a hydrogen-like model with a calculated band mass of 0.89 free-electron masses binds it by under 0.01 eV. No negative state was found to be stable in the gap.", "Counting from the valence-band top, the study from r²SCAN's energies, in HSE06's gap of 3.3 eV, has (+1/0) shallow, under 0.01 eV from the conduction-band bottom by a hydrogen-like model.", "At a charge of +1, it has 6 O at 1.81 to 2.84 Å, where Sr had 12 O at 2.76 Å (of which 6 O are now 3.19 to 3.68 Å away), and lies 0.9 Å off the site.", "The defect's own relaxation in DD-RSH-CAM gained 0.15 eV at +1.", "A shallow level's depth isn't the hybrid's own, since the model takes the mass and permittivity that the study in r²SCAN used."]}, "run_times": ["HSE06 single point, with a search for lower states, in our DFT code (60 atoms): 207 s on 8 vCPUs (AMD EPYC).", "HSE06 relaxation, with a search for lower states, in our DFT code, 2 runs (60 atoms): 83 to 1,105 s each on 8 vCPUs (AMD EPYC, Intel Xeon).", "HSE06 band edges of the host in our DFT code (5 atoms): 6 s on 16 vCPUs (AMD EPYC).", "DD-RSH-CAM single point, with a search for lower states, in our DFT code (60 atoms): 386 s on 8 vCPUs (AMD EPYC).", "DD-RSH-CAM relaxation, with a search for lower states, in our DFT code, 2 runs (60 atoms): 120 to 1,219 s each on 8 vCPUs (AMD EPYC, Intel Xeon).", "DD-RSH-CAM band edges of the host in our DFT code (5 atoms): 7 s on 16 vCPUs (AMD EPYC).", "HSE06 single point of a reference in our DFT code, 2 runs (1 to 2 atoms): 17 to 57 s each on 8 vCPUs (AMD EPYC).", "r²SCAN single point, with a search for lower states, in our DFT code, 2 runs (60 atoms): 43 to 58 s each on 8 vCPUs (AMD EPYC, Intel Xeon).", "r²SCAN single point of a reference in our DFT code, 2 runs (1 to 2 atoms): 3 to 6 s each on 8 vCPUs (AMD EPYC)."]}